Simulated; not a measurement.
{"formula": "Ra2La(CO3)3F", "space_group": "P2_1/m", "property": "electric field gradients and quadrupole couplings", "method": {"name": "r²SCAN", "program": "dft", "known_error": "In our tests on 74 crystals, 83 quadrupole couplings of various elements lay typically 10% from the measured ones, and within 25% four times in five, though small ones can be far off."}, "notes": ["The gradients are for atoms at rest. Vzz is the tensor's principal value of largest size. A coupling is the size of eQVzz/h, for the isotope's tabulated quadrupole moment Q (Stone, IAEA, INDC(NDS)-0833, 2021). A site's number counts its element's sites in the structure's order.", "We haven't compared a gradient at Ra1 and Ra2 with measurement, so the known error doesn't cover it.", "The values leave out spin–orbit coupling.", "The remaining notes are on the crystal's structure and ground state.", "Nearly all the compounds of Ra from which the hull is built are copies of like elements' compounds, so a missing competing phase is likelier than usual.", "The gap in r²SCAN is typically 20 to 30% too narrow, by our tests."], "caution": "Some of these results are doubtful; see the notes after them.", "values": {"sites": {"Ra1": {"Vzz_1e21_V_per_m2": -15.1, "asymmetry": 0.89}, "Ra2": {"Vzz_1e21_V_per_m2": 14.0, "asymmetry": 0.37}, "La": {"Vzz_1e21_V_per_m2": -5.69, "asymmetry": 0.36, "Vzz_axis": "towards a neighbouring F", "isotope": "139La", "quadrupole_coupling_size_MHz": 28.3, "highest_NQR_line_MHz": 5.99}, "C1": {"Vzz_1e21_V_per_m2": 3.03, "asymmetry": 0.1}, "C2": {"Vzz_1e21_V_per_m2": 3.01, "asymmetry": 0.14}, "C3": {"Vzz_1e21_V_per_m2": 2.99, "asymmetry": 0.02}, "O1": {"Vzz_1e21_V_per_m2": 12.0, "asymmetry": 0.87, "isotope": "17O", "quadrupole_coupling_size_MHz": 7.41, "highest_NQR_line_MHz": 2.0}, "O2": {"Vzz_1e21_V_per_m2": 10.8, "asymmetry": 0.71, "isotope": "17O", "quadrupole_coupling_size_MHz": 6.67, "highest_NQR_line_MHz": 1.85}, "O3": {"Vzz_1e21_V_per_m2": -12.1, "asymmetry": 0.9, "isotope": "17O", "quadrupole_coupling_size_MHz": 7.49, "highest_NQR_line_MHz": 2.02}, "O4": {"Vzz_1e21_V_per_m2": 11.0, "asymmetry": 0.89, "isotope": "17O", "quadrupole_coupling_size_MHz": 6.83, "highest_NQR_line_MHz": 1.84}, "O5": {"Vzz_1e21_V_per_m2": 12.0, "asymmetry": 0.96, "isotope": "17O", "quadrupole_coupling_size_MHz": 7.44, "highest_NQR_line_MHz": 1.98}, "O6": {"Vzz_1e21_V_per_m2": 11.0, "asymmetry": 0.9, "isotope": "17O", "quadrupole_coupling_size_MHz": 6.8, "highest_NQR_line_MHz": 1.83}, "F": {"Vzz_1e21_V_per_m2": 1.31, "asymmetry": 0.76}}}, "structure": {"cell": {"a": 6.758, "b": 5.17, "c": 13.434, "beta": 102.33}, "sites": [["Ra", "2e", 0.2154, 0.25, 0.4245], ["Ra", "2e", 0.2734, 0.25, 0.0839], ["La", "2e", 0.2285, 0.25, 0.739], ["C", "2e", 0.6698, 0.25, 0.3687], ["C", "2e", 0.7456, 0.25, 0.0756], ["C", "2e", 0.7898, 0.25, 0.773], ["O", "2e", 0.6151, 0.25, 0.7958], ["O", "2e", 0.8059, 0.25, 0.3138], ["O", "2e", 0.8605, 0.25, 0.0116], ["O", "4f", 0.1176, 0.5363, 0.2367], ["O", "4f", 0.3189, 0.5338, 0.8948], ["O", "4f", 0.3975, 0.5328, 0.6066], ["F", "2e", 0.987, 0.25, 0.576]], "relaxed_in": "r²SCAN", "starting_structure": "a guess, made by putting other elements into another crystal's structure, with its cell estimated from like compounds, by learned potentials and a fit to DFT's volumes"}, "ground_state": {"method": "r²SCAN", "program": "dft", "energy_above_hull_meV_per_atom": 1, "magnetic_order": "none"}, "notes_on_the_results": {"notes": ["Where the asymmetry is near 1, Vzz's sign and axis say little."]}, "run_times": {"this_property": ["r²SCAN single point with electric field gradients (32 atoms, 105 k-points): 31 s on 16 vCPUs (Intel Xeon)."]}}